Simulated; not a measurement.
{"formula": "Y2Hf2O5Se2", "space_group": "I4/mmm", "property": "point defect", "of": {"defect": "F on Se's site"}, "method": {"name": "HSE06 supercell at one k-point, with the atoms held where r²SCAN left them after a search in PBEsol, and corrected for its size", "program": "VASP 6.6.1, with our DFT code for the band gap and the permittivities, and pydefect 0.10.1 for the correction"}, "notes": ["Charges from +1 to −1 were calculated, in a supercell of 99 atoms whose images lie 11.8 Å apart. There, at one mean-value k-point, away from Γ, VASP relaxed eleven defect structures with PBEsol, and then, with r²SCAN, the best at each charge that the defect held. A relaxation stops, often at its first step in the second functional, once it is predicted to gain under 4 meV more in the first or 8 meV in the second, and that gain is counted. One that runs out of steps may have up to 50 meV left. The size correction (after Kumagai and Oba) uses a static permittivity of 13.2 to 16.7 by axis.", "Only the nearest neighbours are listed, so longer bonds may be left out.", "The remaining notes are on the crystal's structure and ground state.", "The gap in r²SCAN is typically 20 to 30% too narrow, by our tests.", "With spin–orbit coupling a gap in r²SCAN is usually too narrow, so it needn't be nearer the real one than the gap without."], "caution": "Some of these results are doubtful; see the notes after them.", "values": {"host_band_gap_eV": 3.1, "stable_charges": [1, 0], "transition_levels": [{"charges": "+1/0", "above_valence_band_eV": 3.06, "below_conduction_band_eV": 0.04, "kind": "shallow donor"}]}, "structure": {"cell": {"a": 3.944, "c": 24.362}, "sites": [["Y", "4e", 0, 0, 0.3343], ["Hf", "4e", 0, 0, 0.0796], ["O", "2a", 0, 0, 0], ["O", "8g", 0, 0.5, 0.1031], ["Se", "4e", 0, 0, 0.2065]], "relaxed_in": "r²SCAN", "starting_structure": "a calculated one, made by putting other elements into a structure from the Materials Project or the Crystallography Open Database and relaxing it with the learned potential PET-OMat"}, "ground_state": {"method": "r²SCAN", "program": "our DFT code", "energy_above_hull_meV_per_atom": 35, "magnetic_order": "none"}, "notes_on_the_results": {"notes": ["VASP then ran HSE06 on two of the defect's structures and on the perfect cell, with the atoms held. Those are the states that were stable in r²SCAN or might become so, and the hybrid hasn't tested any other charge. The valence-band top is the perfect cell's highest level, moved by r²SCAN's step from its k-point to the true top, and the gap of 3.1 eV is HSE06's by our DFT code. These values leave out spin–orbit coupling, which narrows the ground state's gap by 0.14 eV.", "As the Fermi level rises through the gap, the defect's charge goes from +1 to 0. (+1/0) is shallow: no deeper state of its electron was found, and a hydrogen-like model with a calculated band mass of 0.67 free-electron masses binds it by roughly 0.038 eV. No negative state was found to be stable in the gap.", "Counting from the valence-band top, the study from r²SCAN's energies, in the same gap, has (+1/0) shallow, about 0.038 eV from the conduction-band bottom by a hydrogen-like model.", "At a charge of +1, it has 1 Hf at 2.45 Å, 2 Y at 2.50 Å, 4 O at 2.52 to 2.92 Å and 2 Se at 3.66 Å, where Se had 5 Y at 2.96 to 3.12 Å, 1 Hf at 3.09 Å, 4 O at 3.20 Å and 4 Se at 3.50 Å (of which 3 Y are now 3.19 to 3.96 Å away and 2 Se are now 4.05 Å away), and lies 0.8 Å off the site.", "In HSE06 some of the charge is in a band at a charge of 0, so that state is left out.", "At a charge of −1 the extra electrons spread widely from each of the search's usual starting structures that settled in PBEsol, whose conduction band lies too low. So four distorted starting structures were relaxed again at a k-point where that band lies 0.54 eV higher. None gave a settled structure with those electrons localised in the gap. A DX centre isn't ruled out.", "These further numbers aren't settled. A state at a charge of 0 isn't counted, since some of the charge is in a band. If it is counted, then by HSE06's own states, at +1 and 0, (+1/0) lies 0.08 eV inside the conduction band. The energy of so spread an electron depends on the cell. At its one k-point, the perfect crystal's lowest empty level lies 0.30 eV above the conduction-band bottom, and the electron gains up to 0.08 eV by exchange with itself.", "A shallow level's depth isn't the hybrid's own, since the model takes its mass and permittivity from the study in r²SCAN. HSE06 often makes so wide a gap too narrow, by a few tenths of an eV or, in the widest, by over 2 eV, so levels may lie further from one edge or both than is given, and one just inside the true gap may be missed."], "on_the_method": {"known_error": "Twenty donors' levels were 0.13 eV from measured ones on average, but the eight deeper than 0.1 eV were 0.3 off and the worst 1.2."}}, "run_times": {"this_property": ["Our DFT code, HSE06 single point (11 atoms, 49 k-points): 27 s on 16 vCPUs (AMD EPYC).", "Our DFT code, r²SCAN single point with band energies (11 atoms, 144 k-points, bands at 4 k-points): 10 s on 4 vCPUs (AMD EPYC).", "Our DFT code, r²SCAN DFPT Γ-point phonons, permittivity and Born charges with their ground state (11 atoms, 100 k-points, further k-points of its own for the field's response): 35 s on 16 vCPUs (AMD EPYC).", "pydefect, finite-size charge corrections, 14 runs: 2 to 3 s each on 4 vCPUs (AMD EPYC), summing to 37 s.", "Its runs, timed or not, include those on the perfect crystal, and the semilocal search for the defect's structures."]}}